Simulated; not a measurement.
{"formula": "CsLaP4O12", "space_group": "P2_1", "property": "relaxed structure and ground state", "method": {"name": "vdW-DF2", "program": "VASP 6.6.1", "in_general": "The crystal is relaxed with density functional theory in VASP, a plane-wave PAW code, using vdW-DF2, a nonlocal van der Waals functional, with spin. DFT starts from a learned potential's guess (PET-MAD or PET-OMat) where that lies near the starting structure, and from the starting structure too where the guess goes far. A few collinear magnetic orders are tried wherever a moment survives, and the relaxation keeps the starting symmetry unless such an order lowers it. All this is at 0 K, for perfectly ordered crystals, without zero-point energy, spin–orbit coupling or a Hubbard U. VASP gives the energies, forces and stresses, and our own optimiser moves the atoms and the cell, with the stress corrected for the finite cutoff."}, "structure": {"cell": {"a": 7.372, "b": 9.477, "c": 8.99, "beta": 99.52}, "sites": [["Cs", "2a", 0.172, -0.0007, 0.1725], ["La", "2a", 0.2972, 0.8373, 0.6956], ["P", "2a", 0.1465, 0.4639, 0.5447], ["P", "2a", 0.1919, 0.4098, 0.2252], ["P", "2a", 0.4158, 0.6103, 0.0691], ["P", "2a", 0.4372, 0.2319, 0.6279], ["O", "2a", 0.0079, 0.8691, 0.8192], ["O", "2a", 0.0337, 0.8859, 0.4873], ["O", "2a", 0.1532, 0.6007, 0.6297], ["O", "2a", 0.2262, 0.4934, 0.388], ["O", "2a", 0.2257, 0.5381, 0.1112], ["O", "2a", 0.2968, 0.3614, 0.6463], ["O", "2a", 0.3396, 0.2991, 0.2297], ["O", "2a", 0.3389, 0.0935, 0.5933], ["O", "2a", 0.3573, 0.681, 0.9205], ["O", "2a", 0.4262, 0.783, 0.4673], ["O", "2a", 0.4274, 0.0061, 0.9112], ["O", "2a", 0.454, 0.7351, 0.1962]], "relaxed_in": "vdW-DF2", "starting_structure": "a measured one from the Crystallography Open Database", "before_relaxation": {"space_group": "P2_1", "cell": {"a": 7.218, "b": 9.254, "c": 8.864, "beta": 99.38}, "sites": [["Cs", "2a", 0.174, 0, 0.1749], ["La", "2a", 0.2978, 0.8346, 0.6973], ["P", "2a", 0.1474, 0.459, 0.544], ["P", "2a", 0.1946, 0.411, 0.2282], ["P", "2a", 0.4168, 0.6121, 0.0731], ["P", "2a", 0.4393, 0.2267, 0.6251], ["O", "2a", 0.005, 0.8675, 0.8175], ["O", "2a", 0.0374, 0.8892, 0.489], ["O", "2a", 0.1624, 0.5924, 0.6349], ["O", "2a", 0.2231, 0.4913, 0.3886], ["O", "2a", 0.2305, 0.54, 0.117], ["O", "2a", 0.2875, 0.3465, 0.6333], ["O", "2a", 0.3433, 0.3007, 0.2329], ["O", "2a", 0.3521, 0.0841, 0.5941], ["O", "2a", 0.3567, 0.6851, 0.9257], ["O", "2a", 0.423, 0.7828, 0.4651], ["O", "2a", 0.4263, 0.0062, 0.9106], ["O", "2a", 0.4607, 0.7361, 0.1993]]}}, "values": {"volume_Å3_per_atom": 17.2, "density_g_per_cm3": 3.15, "formation_energy_eV_per_atom": -2.536, "band_gap_eV": 4.79, "least_direct_gap_eV": 4.81, "magnetic_order": "none"}, "measured": ["Measured at an unlisted temperature: a = 7.218 Å, b = 9.254 Å, c = 8.864 Å and β = 99.38° (Sun et al., Acta Crystallographica E, 2004; COD 2203259). The relaxed volume is 6.0% larger. In the measured cell, the relaxed fractional coordinates put every atom within 0.18 Å of its measured place."], "notes_on_the_results": {"notes": ["Relaxed CsLaP₄O₁₂: space group P2_1, 36 atoms in the primitive cell, 17.20 Å³ per atom, 3.15 g/cm³", "Neighbours: Cs has 10 O at 3.11 to 3.88 Å [3 more O at 4.08 to 4.19 Å]. La has 8 O at 2.46 to 2.67 Å. P1, P2, P3 and P4 have 4 O at 1.49 to 1.66 Å. O1 has 1 P at 1.51 Å, 1 La at 2.58 Å and 2 Cs at 3.43 and 3.75 Å. O2, O3, O7 and O11 have 1 P at 1.50 to 1.51 Å, 1 La at 2.51 to 2.67 Å and 1 Cs at 3.11 to 3.35 Å. O4 and O6 have 2 P at 1.63 to 1.65 Å (131 to 141° apart). O5 and O12 have 2 P at 1.64 to 1.66 Å (131 to 132° apart) and 1 Cs at 3.24 to 3.57 Å. O8 and O10 have 1 P at 1.51 Å, 1 La at 2.46 to 2.63 Å and 1 Cs at 3.62 to 3.88 Å. O9 has 1 P at 1.49 Å and 1 La at 2.49 Å. The shortest Cs–P distance is 3.75 Å.", "Formation energy: −2.536 eV per atom, from bcc Cs (space group Im-3m), double hcp La (space group P6_3/mmc), black P (space group Cmce; measured enthalpies usually start from red P or else from white P, which lies higher) and O₂ molecules.", "Magnetism: no moments survive from a start with parallel spins.", "Band gap (vdW-DF2): 4.79 eV, indirect, from the zone-boundary point k = (0.5, 0, −0.5) to Γ. The least direct gap is 4.81 eV, at Γ. Here k is in the reciprocal axes of the conventional cell."]}, "run_times": {"this_calculation": ["The learned potential PET-MAD, first guess at the structure, which DFT may not use (36 atoms): 20 s on 4 vCPUs (AMD EPYC).", "VASP, vdW-DF2 single point, 2 runs (36 atoms): 5.8 min (36 k-points) and 27 min (8 k-points, spin-polarised, light settings) on 32 vCPUs.", "The learned potential PET-OMat, finite-difference Hessian to precondition DFT's relaxation (36 atoms): 16 s on 4 vCPUs (Intel Xeon).", "VASP, vdW-DF2 relaxation (36 atoms, 8 k-points, 6 steps): 15 min on 32 vCPUs (AMD EPYC).", "VASP, vdW-DF2 single point with band energies (36 atoms, 16 k-points, bands at 88 k-points): 32 min on 32 vCPUs (AMD EPYC).", "Together these used 43 vCPU-hours."]}}